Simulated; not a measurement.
{"formula": "NaCrF6", "space_group": "Pnma", "property": "relaxed structure and formation energy", "method": {"name": "r²SCAN+U (U = 1 eV on Cr)", "program": "dft", "known_error": "On oxides and halides with a U in our tests, it missed measured formation enthalpies by 0.03 eV per atom and volumes by 1% on average. Its competing phases and elements may have used any of our builds. Put on one zero, their energies agreed within 0.13 meV per atom in nine of ten, but about one magnetic run in fifty ended in another state."}, "notes": ["A learned potential took the relaxation's first steps, and DFT finished it. No distortion of lower symmetry was looked for, except any that an order of spins or orbitals brings, so the crystal may be unstable against one.", "The hull is built from a list of measured and predicted phases of these elements, in the same method. Most of those were relaxed by a learned potential and then loosely by DFT, which in a few left the potential's cell as it was.", "The energies of the metals with a U, and of O₂, F₂ and Cl₂, each have a shift that is fitted to measured formation enthalpies.", "In our tests on fluorides of Cr and Co, the method favoured the metal's higher valence by about 0.2 eV per metal atom, which bears on the energy above the hull.", "A label such as F1 counts that element's sites, in the structure's order.", "The formation energy is relative to bcc Na, Cr's fitted energy and F₂'s fitted energy.", "In our tests on five chlorides and bromides, the gap in r²SCAN with a U was up to 1.5 eV too narrow. We have tested no fluoride, whose gap may be several eV too narrow.", "r²SCAN+U can choose the wrong magnetic order, or give one to a crystal that really has none."], "caution": "Some of these results are doubtful; see the notes after them.", "values": {"formation_energy_eV_per_atom": -2.551, "energy_above_hull_meV_per_atom": 0, "band_gap_eV": 0.9, "gap_is_direct": false, "least_direct_gap_eV": 0.97, "density_g_per_cm3": 3.0, "volume_Å3_per_atom": 13.06, "magnetic_order": "ferromagnetic", "kind_of_order_is_decided_in_this_method": false, "net_moment_μB_per_formula_unit": 1.0, "dimensions_of_bonding": 3, "is_polar": false, "nearest_neighbours_Å": {"Cr–F": 1.71, "Na–F": 2.3}, "neighbours": {"Na": "7 F (4 at 2.30, 1 at 2.35 and 2 at 2.46 Å)", "Cr": "6 F at 1.71 to 1.81 Å [CrF₆ octahedron]", "F1": "1 Cr at 1.76 Å and 1 Na at 2.35 Å", "F2": "1 Cr at 1.71 Å", "F3": "1 Cr at 1.77 Å and 1 Na at 2.30 Å", "F4": "1 Cr at 1.81 Å and 2 Na at 2.30 and 2.46 Å"}, "shortest_distances_of_other_pairs_Å": {"Na–Cr": 3.35, "Na–Na": 3.85}, "lowest_mixture_of_other_formulas": [{"formula": "NaCr2F12", "space_group": "P-1", "share_of_atoms": 0.625, "formation_energy_eV_per_atom": -2.287, "structure_is_by_analogy": true}, {"formula": "Na2CrF6", "space_group": "P4_2/mnm", "share_of_atoms": 0.375, "formation_energy_eV_per_atom": -2.902, "structure_is_by_analogy": true}], "energy_above_that_mixture_meV_per_atom": -34}, "structure": {"cell": {"a": 9.417, "b": 5.836, "c": 7.603}, "sites": [["Na", "4c", 0.0028, 0.25, 0.1651], ["Cr", "4c", 0.23, 0.25, 0.6169], ["F", "4c", 0.1653, 0.25, 0.4003], ["F", "4c", 0.305, 0.25, 0.8217], ["F", "8d", 0.1072, 0.0339, 0.6749], ["F", "8d", 0.1419, 0.5365, 0.0494]], "relaxed_in": "r²SCAN+U (U = 1 eV on Cr)", "before_relaxation": {"source": "a calculated one from the Materials Project", "space_group": "Pnma", "cell": {"a": 9.335, "b": 5.804, "c": 7.565}, "sites": [["Na", "4c", 0.0015, 0.25, 0.1651], ["Cr", "4c", 0.2289, 0.25, 0.6155], ["F", "4c", 0.1634, 0.25, 0.3966], ["F", "4c", 0.3049, 0.25, 0.8231], ["F", "8d", 0.1053, 0.0315, 0.6729], ["F", "8d", 0.1417, 0.5347, 0.0486]]}}, "notes_on_the_results": {"notes": ["The lowest orders that were compared lie within 1 meV per magnetic atom of each other, so in this method the crystal would order only below about 10 K, if at all, unless other pairs of spins couple more strongly.", "Through its 7 F, Na shares edges with 2 Na and 1 Cr, and corners with 5 Cr. Through its 6 F, Cr shares an edge with 1 Na, and corners with 5 Na.", "Another structure of this formula, one from the Materials Project in space group R-3, lies 3 meV per atom above the crystal, which counts as a tie, and its volume is about 4% larger.", "The relaxed crystal is itself among the listed phases, one from the Materials Project, and the Materials Project or the COD lists a sample in its space group.", "The magnetic order is undecided, since the lowest states are too close to rank with confidence.", "The gap depends on the order: in r²SCAN+U and on the same k-points, another state, with opposed spins and no net moment, has a gap that is 0.13 eV wider.", "Occupations of the d shells' natural orbitals, out of 1 for each spin, with U = 1 eV on Cr: Cr, majority 0.96, 0.41, 0.37, 0.35, 0.34 and minority 0.36, 0.35, 0.28 × 2, 0.21.", "The electrons with a U may settle in several states, and this is the lowest that a search found in this cell.", "The band gap is indirect, from the zone-boundary point k = (0, 0.5, 0.5) to Γ. Both edges of the gap belong to the majority spin. The least direct gap within one spin lies at a point near k = (0, 0.33, 0.2). Here k is in the reciprocal axes of the conventional cell."]}, "run_times": {"relaxation_and_ground_state": ["The learned potential PET-OMat, first guess at the structure, which DFT may not use (32 atoms): 11 s on 4 vCPUs (AMD EPYC).", "r²SCAN+U single point, 5 runs (32 atoms): from 17 s (18 k-points, spin-polarised, light settings) to 46 s (24 k-points, spin-polarised) on 4 vCPUs (AMD EPYC), summing to 2.3 min.", "r²SCAN+U single point, 18 runs (spin-polarised): from 15 s (32 atoms, 54 k-points, light settings) to 60 s (32 atoms, 90 k-points) on 16 vCPUs, summing to 9.6 min.", "r²SCAN+U search for the lowest filling of the orbitals, 2 runs (32 atoms, 8 k-points, spin-polarised, light settings): 21 s to 7.7 min each on 4 vCPUs (AMD EPYC).", "r²SCAN+U relaxation (32 atoms, 54 k-points, spin-polarised, 8 steps): 63 s on 16 vCPUs (AMD EPYC).", "r²SCAN+U single point with band energies, 2 runs (32 atoms, 90 k-points, spin-polarised): 43 s (bands at 36 k-points) and 51 s (bands at 88 k-points) on 16 vCPUs (AMD EPYC).", "Together these used 3.9 vCPU-hours."]}}